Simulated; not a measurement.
{"formula": "YSc3Fe8", "space_group": "R3m", "property": "magnetocrystalline anisotropy and orbital moments", "method": {"name": "r²SCAN with spin–orbit coupling, in the projected form, by second variation, summed by tetrahedra, without the spins' canting", "program": "dft", "known_error": "On 20 ferromagnetic metals in our tests, given their measured structures and orders, it had the measured easy direction for 16 and the anisotropy constant within a factor of two for 10, but another order can reverse its sign. r²SCAN has no unique form for spins that can tilt. On 60 random magnets with small cells, in the DFT code but with smearing, older PAW data and coarser k-meshes, the spin–orbit part in its multicollinear form, which we trust less, differed from the projected form's by a median of 21%, and had the other sign for 6."}, "notes": ["The anisotropy field is 2K/M, the magnetic hardness is √(K/μ₀M²), and the bound on the energy product is for a coercivity as large as that field.", "The anisotropy is for 0 K, and includes the dipolar energy. We haven't tested the orbital moments against measurements.", "An element's sites are numbered as they come in the structure.", "The remaining notes are on the crystal's structure and ground state.", "r²SCAN puts the magnetic metals Cr, Fe and Co too low in energy beside many of their compounds, so one that has been made can seem unstable, most of all where that element is among its competing phases.", "r²SCAN can give a metal moments that are too large, or that the real one lacks, and can choose the wrong order."], "structure": {"cell": {"a": 5.037, "c": 24.726}, "sites": [["Y", "3a", 0, 0, 0], ["Sc", "3a", 0, 0, 0.1264], ["Sc", "3a", 0, 0, 0.4997], ["Sc", "3a", 0, 0, 0.6228], ["Fe", "3a", 0, 0, 0.312], ["Fe", "3a", 0, 0, 0.8126], ["Fe", "9b", 0.1659, 0.8341, 0.3975], ["Fe", "9b", 0.1674, 0.8326, 0.8941]], "relaxed_in": "r²SCAN", "starting_structure": "a calculated one from the Alexandria database"}, "values": {"anisotropy_constant_MJ_per_m3": 0.15, "anisotropy_energy_meV_per_magnetic_atom": 0.022, "easy_axis": "c", "direction_is_clear_of_the_k_point_error": true, "anisotropy_field_T": 0.43, "magnetic_hardness_parameter": 0.49, "bound_on_the_energy_product_kJ_per_m3": 160, "spin_magnetisation_T": 0.9, "orbital_moments_μB": {"spins along c": {"Y": -0.007, "Sc1": -0.006, "Fe1": 0.036, "Fe2": 0.034, "Fe3": 0.045, "Fe4": 0.044}, "spins along a": {"Y": -0.007, "Sc1": -0.004, "Fe1": 0.047, "Fe2": 0.044, "Fe3": 0.042, "Fe4": 0.042}}}, "ground_state": {"method": "r²SCAN", "program": "dft", "energy_above_hull_meV_per_atom": 24, "magnetic_order": "ferrimagnetic"}, "notes_on_the_results": {"notes": ["Spin–orbit coupling is added to the collinear state by second variation. In r²SCAN the spin moments within atomic spheres are Y −0.51, Sc1 −0.72, Sc2 −0.72, Sc3 −0.78, Fe1 2.54, Fe2 2.48, Fe3 2.52, Fe4 2.51 μB. The magnetic atoms are taken to be those of Fe1, Fe2, Fe3 and Fe4.", "The easy axis is c. Spins at right angles to it, along a, cost 0.0216 meV per magnetic atom more, so K = 0.153 MJ/m³, to within about 0.035 from the k-points and how they are summed.", "In meV per magnetic atom, the energy along a less that along c is made of +0.0117 from spin–orbit coupling in second variation with smearing, +0.0100 from removing the smearing and +0.0000 from the dipolar fields between the atoms (without a sample's shape). Half the change in each element's spin–orbit energy is Y +0.0165, Sc +0.0008, Fe −0.0059. That splits what two elements cause together equally between them, and would add up to the first part if second order were exact. The shares leave out what removing the smearing adds, so they are at best a rough guide to which element causes the anisotropy.", "Orbital moments are means over a site's atoms, projected on orthogonalised (Löwdin) atomic orbitals, in second variation, and positive where parallel to the atom's spin.", "The dipolar part is summed over the spin density of the run without spin–orbit coupling. It leaves out each atom's field on itself, taking an atom to be all the points that lie nearest to it.", "In its projected form, r²SCAN sees the spin density only along the direction that is being tested, so a tilt of the spins away from that direction has no exchange field. Symmetry lets the spins cant when they lie along some of these directions. The projected form leaves out the energy of that canting, which can exceed the whole anisotropy, and reverse its sign.", "The finest k-mesh has 2,048 points. The directions' energies are summed on it by tetrahedra, which have no smearing but converge more slowly with the k-mesh. The density, the spin and orbital moments and the elements' shares have a Gaussian smearing of 0.1 eV. The PAW data and the cutoff, of 561 eV, are the defaults of the DFT code."]}, "run_times": {"this_property": ["r²SCAN single point (12 atoms, 256 k-points, spin-polarised): 1.8 min on 4 vCPUs (Intel Xeon).", "NumPy and SciPy, dipolar sum over the spin density: 16 s on 4 vCPUs (Intel Xeon).", "r²SCAN single point with force-theorem magnetic anisotropy, continued from the converged state (12 atoms, 256 k-points, 2,048-point k-mesh for the non-self-consistent bands, spin-polarised): 19 min on 4 vCPUs (Intel Xeon).", "Together these used 83 vCPU-minutes."]}}